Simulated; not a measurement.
{"formula": "SrYF5", "space_group": "C2/c", "property": "point defect", "of": {"defect": "F vacancy", "site": ["F", "8f", 0.2354, 0.4617, 0.6028]}, "method": {"name": "HSE06 supercell at one k-point, with the atoms held where r²SCAN left them after a search in PBEsol, and corrected for its size", "program": "VASP 6.6.1, with our DFT code for the band gap and the permittivities, and pydefect 0.10.1 for the correction", "known_error": "Seven anion vacancies' levels were 0.5 eV from measured ones on average."}, "notes": ["Each charge's spin was chosen at a k-point that splits degenerate levels, and in PBEsol unless another came close there, so a higher one may be the true one.", "The remaining notes are on the crystal's structure and ground state.", "The gap of a halide in r²SCAN is typically 25 to 35% too narrow, by our tests."], "caution": "Some of these results are doubtful; see the notes after them.", "structure": {"cell": {"a": 4.289, "b": 15.66, "c": 5.673, "beta": 93.2}, "sites": [["Sr", "4e", 0, 0.1766, 0.25], ["Y", "4e", 0, 0.4239, 0.25], ["F", "4e", 0, 0.8757, 0.25], ["F", "8f", 0.0081, 0.3106, 0.0007], ["F", "8f", 0.2354, 0.4617, 0.6028]], "relaxed_in": "r²SCAN", "starting_structure": "a calculated one, made by putting other elements into a structure from the Materials Project or the Crystallography Open Database and relaxing it with the learned potential PET-OMat"}, "values": {"host_band_gap_eV": 9.48, "stable_charges": [1, 0, -1], "further_charges_may_be_stable": true, "transition_levels": [{"charges": "+1/0", "above_valence_band_eV": 7.61, "below_conduction_band_eV": 1.87}, {"charges": "0/-1", "above_valence_band_eV": 8.33, "below_conduction_band_eV": 1.16}]}, "ground_state": {"method": "r²SCAN", "program": "our DFT code", "energy_above_hull_meV_per_atom": 16, "magnetic_order": "none"}, "notes_on_the_results": {"notes": ["Charges from +1 to −3 were calculated, in a supercell of 56 atoms whose images lie 9.8 Å apart. There, at one mean-value k-point, away from Γ, VASP relaxed 14 defect structures with PBEsol, and then, with r²SCAN, the best at each charge that the defect held. A relaxation stops, often at its first step in the second functional, once it is predicted to gain under 4 meV more in the first or 8 meV in the second, and that gain is counted. One that runs out of steps may have up to 50 meV left. The size correction (after Kumagai and Oba) uses a static permittivity of 8 to 32 by axis. Of three sites it is on the one that is lowest at a charge of +1, by 0.22 and 0.27 eV in PBEsol. Its other charges were started only there, and on another site its levels may differ.", "VASP then ran HSE06 on five of the defect's structures and on the perfect cell, with the atoms held. Those are the states that were stable in r²SCAN or might become so, and the hybrid hasn't tested any other charge. The valence-band top is the perfect cell's highest level, moved by r²SCAN's step from its k-point to the true top, and the gap of 9.5 eV is HSE06's by our DFT code.", "The study in r²SCAN has these doubts. A charge more negative than −1 would be unusual for this defect, and isn't counted. Whether a charge more negative than −1 is stable isn't known, since that turns on an energy that this method can't give. The hybrid ran only on its structures, so a level beside a charge of −2 isn't settled here either.", "As the Fermi level rises through the gap, the defect's charge seems to go from +1 to 0, then −1, then −2, then −3. (+1/0) lies 7.61 eV above the valence-band top and 1.87 eV below the conduction-band bottom. (0/−1) lies 8.33 eV above the valence-band top and 1.16 eV below the conduction-band bottom. (−1/−2) isn't settled, and came out 9.33 eV above the valence-band top and 0.15 eV below the conduction-band bottom. (−2/−3) isn't settled, and came out 9.46 eV above the valence-band top and 0.02 eV below the conduction-band bottom.", "Counting from the valence-band top, the study from r²SCAN's energies, in the same gap, has (+1/0) at 7.40 eV; (0/−1) at 8.28 eV; (−1/−2) at 9.15 eV; (−2/−3) at 9.34 eV. Not all of that study's levels are settled.", "At a charge of +1, its 2 nearest Y (at first 2.24 to 2.27 Å away) move about 0.15 Å outwards, its nearest Sr (at first 2.56 Å away) moves about 0.1 Å outwards, and its 4 nearest F (at first 2.57 to 2.71 Å away) move by 0.2 to 0.5 Å inwards. At a charge of 0, with one unpaired electron and 81% of the atoms' spin on two Y, its 2 nearest Y (at first 2.24 to 2.27 Å away) move about 0.05 Å inwards, its nearest Sr (at first 2.56 Å away) moves by under 0.05 Å on average, and its 4 nearest F (at first 2.57 to 2.71 Å away) move by up to 0.2 Å inwards. At a charge of −1, its 2 nearest Y (at first 2.24 to 2.27 Å away) move about 0.1 Å inwards, its nearest Sr (at first 2.56 Å away) moves about 0.05 Å inwards, and its 4 nearest F (at first 2.57 to 2.71 Å away) move about 0.1 Å outwards. At a charge of −2, with one unpaired electron and 69% of the atoms' spin on two Y, its 2 nearest Y (at first 2.24 to 2.27 Å away) move about 0.15 Å inwards, its nearest Sr (at first 2.56 Å away) moves about 0.05 Å inwards, and its 4 nearest F (at first 2.57 to 2.71 Å away) move by 0.1 to 0.4 Å outwards. At a charge of −3, with two unpaired electrons and 73% of the atoms' spin on three Y, its 2 nearest Y (at first 2.24 to 2.27 Å away) move by 0.1 to 0.4 Å inwards, its nearest Sr (at first 2.56 Å away) moves about 0.1 Å inwards, and its 4 nearest F (at first 2.57 to 2.71 Å away) move by 0.1 to 0.4 Å outwards.", "That near the conduction-band bottom, and at so high a charge, (−1/−2) and (−2/−3) may not lie in the gap at all, given the error of the correction for the cell's size. At a charge of −2 or −3 the defect has more electrons than its kind usually holds. The extra electrons may be trapped on the host's atoms beside it, and no run shows whether they would be lower if trapped far away.", "In r²SCAN another spin lay about as low at a charge of −3. The hybrid wasn't run with that spin, so such a charge may be more stable than it seems here.", "In the study in r²SCAN, the last electron at a charge of −1 is bound hardly more deeply, if at all, than one that traps itself in the perfect crystal, which gains 1.15 eV with its self-interaction avoided. So it may belong or pass to the host, and that charge may not be stable. HSE06 often makes so wide a gap too narrow, by a few tenths of an eV or, in the widest, by over 2 eV, so levels may lie further from one edge or both than is given, and one just inside the true gap may be missed."]}, "run_times": {"this_property": ["Our DFT code, r²SCAN single point (14 atoms, 48 k-points): 7 s on 4 vCPUs (AMD EPYC).", "Our DFT code, HSE06 single point with band energies (14 atoms, 36 k-points, bands at 3 k-points): 39 s on 16 vCPUs (AMD EPYC).", "Our DFT code, r²SCAN single point with band energies (14 atoms, 108 k-points, bands at 4 k-points): 11 s on 4 vCPUs (AMD EPYC).", "Our DFT code, r²SCAN DFPT Γ-point phonons, permittivity and Born charges with their ground state (14 atoms, 48 k-points, further k-points of its own for the field's response): 29 s on 16 vCPUs (AMD EPYC).", "pydefect, finite-size charge corrections, 20 runs: 2 to 3 s each on 4 vCPUs, summing to 48 s.", "Its runs, timed or not, include those on the perfect crystal, and the semilocal search for the defect's structures."]}}